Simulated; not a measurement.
{"formula": "Mg6NiO8", "space_group": "Fm-3m", "property": "Bader charges", "method": {"name": "r²SCAN+U (U = 2.4 eV on Ni), with Bader's analysis of the density", "program": "our DFT code", "known_error": "In our tests on over 100 crystals, our DFT code's and VASP's mean charges of an element differed by 0.01 e in the median, and by about 0.3 e at most, in perchlorates, where our DFT code's match a calculation with all the electrons."}, "notes": ["Sites are numbered by element in the order of the structure's list, and are given only where an element's atoms differ by 0.05 e or more.", "A Bader charge is not an oxidation state: in a salt it's usually smaller, and in an alloy it also counts how the atoms share the space.", "Our own script averages the atoms' charges, and gives any maximum of the density on a bond between two like atoms of a non-metal or metalloid to those atoms.", "The remaining notes are on the crystal's structure and ground state.", "In a compound of low-spin Fe, Co or Ni without moments, the gap in r²SCAN+U can be too wide as well as too narrow."], "structure": {"cell": {"a": 8.328}, "sites": [["Mg", "24d", 0, 0.25, 0.25], ["Ni", "4a", 0, 0, 0], ["O", "8c", 0.25, 0.25, 0.25], ["O", "24e", 0.2275, 0, 0]], "relaxed_in": "r²SCAN+U (U = 2.4 eV on Ni)", "starting_structure": "a calculated one from the Alexandria database"}, "values": {"mean_charges_e": {"Mg": 1.75, "Ni": 1.48, "O": -1.5}, "charges_of_unlike_sites_e": {"O1": -1.74, "O2": -1.41}, "mean_basin_volumes_Å3": {"Mg": 4.5, "Ni": 6.6, "O": 13.9}}, "ground_state": {"method": "r²SCAN+U", "program": "our DFT code", "energy_above_hull_meV_per_atom": 0, "magnetic_order": "none"}, "run_times": {"this_property": ["Our DFT code, r²SCAN+U single point with Bader charges (15 atoms, 7×7×7 k-mesh): 6 s on 4 vCPUs (AMD EPYC)."]}}